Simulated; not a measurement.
{"formula": "CrCo4Ni", "space_group": "P4/mmm", "property": "orbital make-up of the electronic states", "method": {"name": "r²SCAN, with Löwdin's projections of the states", "program": "our DFT code", "known_error": "In our tests on 61 crystals, our DFT code and VASP agreed within 0.05 eV on a centre and 1 point on a share nine times in ten, but another choice of orbitals often changes a share by 10 to 60% of itself, and typically moves a centre by 0.1 eV, or by 0.3 for an early metal's d and 0.7 for a metal's p."}, "notes": ["Our DFT code projects the states on free atoms' orbitals, made orthogonal by Löwdin's method, and our own script averages over energy, so counts and shares are approximate.", "A shell's centre is the mean energy of the middle 80% of its filled states, over all its element's atoms, and its marks are the means around their 10% and 90% points. Its count includes its share of the bonds, so a formally empty shell has one too.", "Energies are from the Fermi level, and states are counted down to −12 eV, or −17 for Cr 3d. A shell may have gaps between its marks, so its centre is a mean and needn't be a level. Weight in a distant band can pull a mark far out, and the centre too.", "Densities of states are of both spins, and are converged to about 5%, except beside narrow peaks and in dips. Those at the Fermi level are averaged over about 0.1 eV, so beside a steep edge they take in its tail.", "The rest of the states lies in shells that aren't named, such as most elements' outer s, or in no orbital, as between the atoms. Most metals' empty p shells aren't projected on, so their neighbours' counts and shares take in part of that weight.", "The remaining notes are on the crystal's structure and ground state.", "r²SCAN puts the magnetic metals Cr, Fe and Co too low in energy beside many of their compounds, so one that has been made can seem unstable, most of all where that element is among its competing phases.", "r²SCAN can give a metal moments that are too large, or that the real one lacks, and can choose the wrong order."], "caution": "The crystal's structure or ground state is in some doubt; see the notes after the results.", "structure": {"cell": {"a": 2.462, "c": 10.683}, "sites": [["Cr", "1a", 0, 0, 0], ["Co", "2g", 0, 0, 0.3342], ["Co", "2h", 0.5, 0.5, 0.173], ["Ni", "1d", 0.5, 0.5, 0.5]], "relaxed_in": "r²SCAN", "starting_structure": "a calculated one from the Alexandria database"}, "values": {"filled_shells": {"Cr 3d": {"electrons_per_atom": 5.3, "centre_eV": -2.18, "lower_mark_eV": -4.4, "upper_mark_eV": -0.5}, "Co 3d": {"electrons_per_atom": 7.7, "centre_eV": -2.91, "lower_mark_eV": -5.0, "upper_mark_eV": -0.9}, "Ni 3d": {"electrons_per_atom": 8.8, "centre_eV": -2.44, "lower_mark_eV": -4.4, "upper_mark_eV": -0.9}}, "states_at_the_fermi_level_per_eV_per_atom": 0.9, "mean_states_per_eV_per_atom_in_ranges_from_the_fermi_level": {"−1.5 to 0 eV": 1.23, "−0.3 to 0 eV": 0.83, "0 to 0.3 eV": 0.95, "0 to 1.5 eV": 1.21}, "shares_at_the_fermi_level_percent": {"Co 3d": 54, "Cr 3d": 25, "Ni 3d": 12, "the rest": 10}, "states_at_the_fermi_level_per_eV_per_atom_of_its_element": {"Cr 3d": 1.32, "Co 3d": 0.73, "Ni 3d": 0.64}}, "ground_state": {"method": "r²SCAN", "program": "our DFT code", "energy_above_hull_meV_per_atom": 148, "magnetic_order": "ferromagnetic", "kind_of_order_is_decided_in_this_method": false}, "notes_on_the_results": {"notes": ["Within 1.5 eV of the Fermi level the density of states, per eV and atom and averaged over about 0.1 eV, is highest (2.10) at −1.40 eV. Within 1.5 eV of the Fermi level it is lowest (0.82) at −0.20 eV.", "The remaining notes are on the crystal's structure and ground state.", "The magnetic order is undecided, since the lowest states are too close to rank with confidence."]}, "run_times": {"this_property": ["Our DFT code, r²SCAN single point with density of states, 2 runs (6 atoms, 4,056-point k-mesh for the density of states, spin-polarised): 34 s (784 k-points) and 47 s (2,420 k-points) on 16 vCPUs (AMD EPYC)."]}}